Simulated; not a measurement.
{"formula": "Cs4NaNp3O12", "space_group": "I4/mmm", "property": "magnetic ground state among collinear orders", "method": {"name": "r²SCAN+U (U = 1 eV on Np)", "program": "dft", "known_error": "Our tests don't give its error for the magnetic order of a compound of Np or Pu, and it can choose the wrong order, or give one to a crystal that really has none."}, "notes": ["The moments are spins alone, and a site's is that within a sphere whose radius is about 0.4 of its atom's shortest bond.", "A label such as Np2 counts that element's sites, in the structure's order.", "The values with spin–orbit coupling rest on a further run, with no atom moved and the spins started along c. All the others leave it out. A small change in an actinide's spin doesn't show that the coupling matters little.", "The moments on neptunium are the spins alone, without the orbital moment, which opposes the spin and is usually as large or larger. The real moments on neptunium, and their order, may be quite different, or they may vanish.", "With spin–orbit coupling a gap in r²SCAN+U is usually too narrow, so it needn't be nearer the real one than the gap without.", "With a U, an order of the f orbitals can distort a crystal far more than it really does."], "caution": "Some of these results are doubtful; see the notes after them.", "values": {"magnetic_order": "antiferromagnetic", "kind_of_order_is_decided_in_this_method": true, "net_moment_μB_per_formula_unit": 0.0, "site_moments_μB": {"Np2": [0.91, -0.91], "O3": [0.04, -0.04]}, "with_spin_orbit": {"sizes_of_spin_moments_μB": {"Np": {"from": 0.0, "to": 0.84}}}, "without_it_on_the_same_k_points": {"sizes_of_spin_moments_μB": {"Np": {"from": 0.0, "to": 0.91}}}, "list_of_orders": [{"order": "spins opposed in all of the Np2–Np2 pairs at 4.41 Å and none at 6.27 Å", "energy_meV_per_magnetic_atom": -7.3}, {"order": "the ground state's order (spins opposed in all of the Np2–Np2 pairs at 4.41 Å and all at 6.27 Å)", "energy_meV_per_magnetic_atom": -7.1}, {"order": "spins opposed in all of the Np2–Np2 pairs at 4.41 Å and half at 6.27 Å", "energy_meV_per_magnetic_atom": -7.0}, {"order": "spins opposed in half of the Np2–Np2 pairs at 4.41 Å and half at 6.27 Å", "energy_meV_per_magnetic_atom": -3.6}, {"order": "parallel spins", "energy_meV_per_magnetic_atom": 0}]}, "structure": {"cell": {"a": 8.862, "c": 8.817}, "sites": [["Cs", "8f", 0.25, 0.25, 0.25], ["Na", "2a", 0, 0, 0], ["Np", "2b", 0, 0, 0.5], ["Np", "4c", 0, 0.5, 0], ["O", "4d", 0, 0.5, 0.25], ["O", "4e", 0, 0, 0.2889], ["O", "8i", 0.291, 0, 0], ["O", "8j", 0.2592, 0.5, 0]], "relaxed_in": "r²SCAN+U (U = 1 eV on Np)", "starting_structure": "a calculated one from the Alexandria database"}, "ground_state": {"method": "r²SCAN+U", "program": "dft", "energy_above_hull_meV_per_atom": 15}, "notes_on_the_results": {"notes": ["By their coarse meshes of k-points, the list's energies can be several meV off.", "The crystal's relaxation began in space group Im-3m with 20 atoms in the primitive cell, and didn't keep that symmetry.", "Spins are opposed in all of the Np2–Np2 pairs at 4.41 Å and in all at 6.27 Å. The spins form alternating (101) layers, 3.1 Å apart. In the usual cubic axes of the undistorted crystal, they are (110) layers. The pairs that O bridges at over 140° are Np–O–Np at 4.41 Å (180°), all opposed.", "This is the lowest state found from eight collinear starts. The list's distances and energies, per magnetic atom, are from rougher runs with fewer k-points, on the structure relaxed from parallel spins. With the full k-points, and relaxed only where that promised a gain, this state lies 7.2 meV per magnetic atom below parallel spins. Relaxing this order promised next to no gain, so its structure is the one to which the parallel start relaxed. The order that is lowest in the list has no final run to set against this one, so the pattern of the opposed spins is in doubt. The list leaves out further states, from −0.3 up. The atoms that count as magnetic here are 2/3 of the Np.", "The electrons with a U may settle in several states, and this is the lowest that a search found in this cell. The orbitals with a U have less symmetry than the starting structure, and the atoms were free to follow. A run that starts from free atoms' orbitals, with high parallel spins, ends instead in a metal. That lies 15 meV per atom above the lowest state that a search of the orbitals finds, with both on a starting guess that a learned potential had relaxed and DFT hadn't."]}}